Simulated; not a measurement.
{"formula": "Rb6H2ICl3", "space_group": "C2/m", "property": "band gap", "method": {"name": "HSE06, without phonons or spin–orbit coupling, but for the values that name the coupling", "program": "dft"}, "notes": ["HSE06's band edges were sought on its k-mesh, at points where the ground state's bands lie at or near their edges, and where its own levels pointed to a narrower gap. So a place that symmetry doesn't fix is usually taken from those bands, and is only rough.", "The change that spin–orbit coupling makes to the gap is from HSE06 made self-consistent with it.", "Coordinates of k are in the reciprocal axes of the conventional cell."], "structure": {"cell": {"a": 20.168, "b": 4.656, "c": 9.337, "beta": 103.39}, "sites": [["Rb", "4i", 0.1712, 0, 0.5752], ["Rb", "4i", 0.1763, 0, 0.099], ["Rb", "4i", 0.491, 0, 0.7221], ["H", "4i", 0.3273, 0, 0.6566], ["I", "2a", 0, 0, 0], ["Cl", "2c", 0, 0, 0.5], ["Cl", "4i", 0.3385, 0, 0.172]], "relaxed_in": "r²SCAN+rVV10", "starting_structure": "a calculated one from the Alexandria database"}, "values": {"band_gap_eV": 4.41, "gap_type": "indirect", "valence_top_at": "near k = (0, 0.42, 0.5)", "conduction_bottom_at": "zone-boundary point k = (1, 0, −0.5)", "least_direct_gap_eV": 4.49, "least_direct_gap_at": "zone-boundary point k = (1, 0, −0.5)", "band_gap_with_spin_orbit_eV": 4.41, "least_direct_gap_with_spin_orbit_eV": 4.48}, "ground_state": {"method": "r²SCAN+rVV10", "program": "dft", "energy_above_hull_meV_per_atom": 45, "band_gap_eV": 3.76, "band_gap_with_spin_orbit_eV": 3.76, "magnetic_order": "none"}, "notes_on_the_results": {"on_the_method": {"known_error": "In our tests on ten ionic halides to which it gave 4 to 6 eV, HSE06 was 1.1 to 2.6 eV narrower than the measured band gap."}}, "run_times": {"this_property": ["HSE06 single point with band energies, 2 runs (12 atoms): 11 s (10 k-points, bands at 1 k-point) and 22 s (15 k-points, bands at 7 k-points) on 16 vCPUs (Intel Xeon).", "HSE06+SOC single point with band energies (12 atoms, 10 k-points, bands at 1 k-point): 47 s on 16 vCPUs (Intel Xeon).", "Together these used 21 vCPU-minutes."]}}